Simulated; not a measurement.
{"fragment": "CHCHCHCHC", "formula": "C5H4", "face": "TiSi(210)", "about": "Part of a network of reactions for the thermal atomic layer deposition of TiSi on itself. The slab was cut from the crystal at rev-vdW-DF2's lattice (a = 6.520, b = 3.632, c = 4.994 Å), and is 8.2 Å thick, with its lowest 56% of atoms held and Si outermost. In rev-vdW-DF2 it had the lowest surface energy of 38 endings of 9 low-index faces that aren't polar, each in its smallest cell, at chemical potentials midway between those of the film's equilibria with its two neighbouring solids. In rev-vdW-DF2's tests of this slab with Cl, CO and an adatom, a finer k-mesh than the energies' moved an energy of adsorption by up to 0.005 eV (0.3%), a wider cell (where the site was the same) by 0.006 eV (0.4%), and more held layers by 0.03 eV (1.6%), where the percentages are of those energies' mean size.", "method": "Plane-wave PAW DFT. rev-vdW-DF2 made the structures and vibrations, from starts that learned potentials proposed, and r²SCAN+rVV10, optB88-vdW and RPBE are single points on those structures. optB88-vdW is close kin to rev-vdW-DF2, so their agreement shows little, and RPBE has no dispersion, so it binds large fragments too weakly. A star marks what is adsorbed. Each fragment is alone in its cell on a clean face, where a film that grows is crowded and rough. Energies are electronic, with no zero-point energy unless they say so. The slab is Ti32Si32, with its lowest 36 atoms held, in a cell of 0.97 nm² by 25 Å, with a dipole correction. Its k-mesh is 2×2 shifted for structures and 3×3 shifted for energies, which are extrapolated from a Gaussian smearing of 0.2 eV. Each energy had a search for lower electronic states. rev-vdW-DF2's also tested for a magnet, and the other methods have spin only where it found one. Free molecules and solids were relaxed in rev-vdW-DF2 too, in cells and meshes of their own, and each method has one cutoff for them and the slab. Atoms count as bonded within 1.22 times the sum of their covalent radii plus 0.1 Å, and hollows of different stacking aren't told apart. Wavenumbers are with the slab held still, so by the reduced mass the stretch of a bond to one of its atoms is too low, by up to about half where that atom is much the lighter.", "search": "The learned potential PET-MAD relaxed 112 starts, which were made by docking it at random sites. It then tried 96 changes to the lowest. Another learned potential relaxed 144 more starts. DFT relaxed 5 of the proposed structures.", "known_errors": ["Against 9 binding energies of H, O and small molecules on Ru, Rh and Ir, derived from measurements, the mean absolute error was 0.33 eV (29% of the mean size) in rev-vdW-DF2, 0.49 (43%) in r²SCAN+rVV10, 0.33 (29%) in optB88-vdW and 0.29 (25%) in RPBE. In rev-vdW-DF2, all of them were too strong. RPBE's error is mostly that of NH₃ and two alkanes, which it binds too weakly or not at all. In rev-vdW-DF2, 7 differences between them of over 0.2 eV (0.61 on average) were 25% off, and 100% had the right sign. So rev-vdW-DF2 missed our pass mark (0.2 eV and 25%, with differences under 50% off and 85% right in sign). Trends between faces are barely tested. No measured case had a halogen, a precursor or a large ligand, or was on Mo or a compound.", "A random 75 early fragments were searched again, about three times as hard and from another seed. In rev-vdW-DF2 that found a state over 0.1 eV lower (3% of a mean formation energy) in 6 of them, by at most 0.8 eV. The larger ones among them had had about 50 to 65 starts on PET-MAD, where later ones have 112."], "first_starts_that_became_something_else_on_PET-MAD": {"cyclo[CCHCHCHCH]*": 7, "cyclo[CCH(CHCH)CH]*": 2, "cyclo[CH(C)CHCHCH]*": 1}, "formation_energy_eV": {"reaction": "5 CH4(g) → CHCHCHCHC* + 8 H2(g)", "rev-vdW-DF2": 5.13, "r²SCAN+rVV10": 5.89, "optB88-vdW": 5.16, "RPBE": 6.99, "range": "1.86 eV, 32% of their mean size (0.76 eV without RPBE)", "signs": "agree"}, "in_rev-vdW-DF2": {"bonded": "C to 1 Si and 2 Ti (×2); C to 1 Ti (×2)", "bonds_to_the_slab_Å": {"C1–Si(s)": [1.94], "C1–Ti(s)": [2.01, 2.28], "C2–Ti(s)": [2.43], "C6–Ti(s)": [2.27], "C8–Si(s)": [1.87], "C8–Ti(s)": [2.26, 2.35]}, "own_bonds_Å": {"C1–C2": 1.41, "C2–H3": 1.1, "C2–C4": 1.44, "C4–H5": 1.09, "C4–C6": 1.42, "C6–H7": 1.1, "C6–C8": 1.44, "C8–H9": 1.12}, "bader_charge_e": -2.5, "bader_charges_e": {"C1": -1.21, "C2": -0.13, "H3": 0.04, "C4": -0.09, "H5": 0.04, "C6": -0.16, "H7": 0.05, "C8": -1.06, "H9": 0.02}, "work_function_eV": {"clean": 4.59, "with_it": 4.33}, "d_band_centre_of_the_bonded_atoms_when_clean_eV": 1.05, "largest_move_of_a_slab_atom_Å": 0.21, "wavenumbers_cm-1": "138 190 280 292 348 404 453 482 504 582 649 721 760 813 891 931 1051 1135 1193 1208 1346 1372 1415 2798 3000 3020 3059", "poses_and_their_eV_above_it_on_the_structures_mesh": [["C to 1 Si and 2 Ti (×2); C to 1 Ti (×2)", 0.0], ["C to 1 Si and 2 Ti; C to 1 Ti (×3); C to 1 Si and 1 Ti", 0.1], ["C to 1 Si and 2 Ti (×2); C to 1 Ti (×3); H to 1 Ti", 0.17], ["C to 1 Si and 2 Ti; C to 1 Ti (×3); C to 1 Si and 1 Ti", 0.18]], "structure_Å": "C1 0.00 0.00 0.88; C2 -0.77 -0.90 1.64; H3 -0.25 -1.68 2.21; C4 -2.18 -0.81 1.91; H5 -2.60 -1.66 2.46; C6 -3.03 0.32 1.81; H7 -3.93 0.33 2.43; C8 -2.71 1.47 1.01; H9 -3.03 2.47 1.38; Ti(s) -0.77 -1.42 -0.74; Ti(s) 1.30 0.96 -0.32; Si(s) -1.27 1.07 -0.13; Ti(s) -3.63 -0.10 -0.34; Ti(s) -3.02 2.97 -0.78"}, "run_times": ["a search for a fragment's poses with the learned potential PET-MAD (73 atoms): 417 s on 16 vCPUs (AMD EPYC).", "relaxations with a learned potential, and not DFT (73 atoms): 26 s on one shared H100.", "rev-vdW-DF2 relaxation of a slab, 6 runs (64 to 73 atoms): 38 to 71 s each on 16 vCPUs (AMD EPYC, Intel Xeon).", "rev-vdW-DF2 single point on a slab, with a search for lower electronic states, 4 runs (64 to 73 atoms): 60 to 227 s each on 16 vCPUs (AMD EPYC, Intel Xeon).", "r²SCAN+rVV10 single point on a slab, with a search for lower electronic states, 2 runs (64 to 73 atoms): 201 to 346 s each on 16 vCPUs (AMD EPYC, Intel Xeon).", "optB88-vdW single point on a slab, with a search for lower electronic states, 2 runs (64 to 73 atoms): 72 to 122 s each on 16 vCPUs (Intel Xeon).", "RPBE single point on a slab, with a search for lower electronic states, 2 runs (64 to 73 atoms): 32 to 58 s each on 16 vCPUs (AMD EPYC, Intel Xeon).", "rev-vdW-DF2 force constants of an adsorbate by finite differences in the DFT code, 2 runs (73 atoms): 417 to 918 s each on 16 vCPUs (Intel Xeon)."]}